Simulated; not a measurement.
{"formula": "RbLuMgS3", "space_group": "Cmcm", "property": "electric field gradients and quadrupole couplings", "method": {"name": "r²SCAN+rVV10", "program": "dft", "known_error": "In our tests on 74 crystals, 83 quadrupole couplings of various elements lay typically 10% from the measured ones, and within 25% four times in five, though small ones can be far off."}, "notes": ["The gradients are for atoms at rest. Vzz is the tensor's principal value of largest size. A coupling is the size of eQVzz/h, for the isotope's tabulated quadrupole moment Q (Stone, IAEA, INDC(NDS)-0833, 2021). A site's number counts its element's sites in the structure's order.", "Spin–orbit coupling is left out, which can move the gradients at and beside Lu. In our tests it moved some heavy elements' by next to nothing, and Bi's in Bi₂Se₃ by over half.", "The remaining notes are on the crystal's structure and ground state.", "The gap in r²SCAN+rVV10 is typically 20 to 30% too narrow, by our tests."], "values": {"sites": {"Rb": {"Vzz_1e21_V_per_m2": 2.65, "asymmetry": 0.3, "isotope": "87Rb", "quadrupole_coupling_size_MHz": 8.54, "highest_NQR_line_MHz": 4.34}, "Lu": {"Vzz_1e21_V_per_m2": 11.7, "asymmetry": 0.53, "isotope": "175Lu", "quadrupole_coupling_size_MHz": 985, "highest_NQR_line_MHz": 205}, "Mg": {"Vzz_1e21_V_per_m2": -1.46, "asymmetry": 0.25, "Vzz_axis": "along c", "isotope": "25Mg", "quadrupole_coupling_size_MHz": 7.04, "highest_NQR_line_MHz": 2.09}, "S1": {"Vzz_1e21_V_per_m2": -1.05, "asymmetry": 0.37, "isotope": "33S", "quadrupole_coupling_size_MHz": 1.75, "highest_NQR_line_MHz": 0.897}, "S2": {"Vzz_1e21_V_per_m2": 1.54, "asymmetry": 0.77, "isotope": "33S", "quadrupole_coupling_size_MHz": 2.58, "highest_NQR_line_MHz": 1.41}}}, "structure": {"cell": {"a": 4.003, "b": 14.574, "c": 10.505}, "sites": [["Rb", "4c", 0, 0.2623, 0.25], ["Lu", "4a", 0, 0, 0], ["Mg", "4c", 0, 0.5412, 0.25], ["S", "4c", 0, 0.9461, 0.25], ["S", "8f", 0, 0.3806, 0.5514]], "relaxed_in": "r²SCAN+rVV10", "starting_structure": "a calculated one from the Open Quantum Materials Database"}, "ground_state": {"method": "r²SCAN+rVV10", "program": "dft", "energy_above_hull_meV_per_atom": 69, "magnetic_order": "none"}, "run_times": {"this_property": ["r²SCAN+rVV10 single point with electric field gradients (12 atoms, 144 k-points): 34 s on 4 vCPUs (Intel Xeon)."]}}